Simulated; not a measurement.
{"formula": "Ba3Sb2O7", "space_group": "I4/mmm", "property": "plasma frequency and Fermi velocity", "method": {"name": "r²SCAN", "program": "The DFT code and BoltzTraP2 26.3.1", "known_error": "In our tests on 28 metals, its plasma frequencies missed the measured ones by 13% in the median and were mostly too high, most of all in the magnets Fe and FeSn, at 1.7 and 2.6 times the measured."}, "notes": ["BoltzTraP2 interpolated the bands from 244 irreducible k-points. The sums over the Fermi surface are at 300 K, without spin–orbit coupling. The plasma frequency is Drude's, unscreened. All electrons are taken to have one mean free path λ, which isn't calculated. Correlations that make electrons heavier are left out."], "caution": "Some of these results are doubtful; see the notes after them.", "structure": {"cell": {"a": 4.244, "c": 21.911}, "sites": [["Ba", "2a", 0, 0, 0], ["Ba", "4e", 0, 0, 0.1857], ["Sb", "4e", 0, 0, 0.4008], ["O", "2b", 0, 0, 0.5], ["O", "4e", 0, 0, 0.3054], ["O", "8g", 0, 0.5, 0.0986]], "relaxed_in": "r²SCAN", "starting_structure": "a calculated one from the Alexandria database"}, "values": {"plasma_frequency_eV": 2.94, "rms_fermi_velocity_1e5_m_per_s": 6.13, "resistivity_times_mean_free_path_1e-16_ohm_m2": 37.6, "lowest_plasma_frequency_eV": 0.14, "highest_plasma_frequency_eV": 3.6, "resistivity_times_mean_free_path_along_best_axis_1e-16_ohm_m2": 25.1, "resistivity_times_mean_free_path_along_worst_axis_1e-16_ohm_m2": null}, "ground_state": {"method": "r²SCAN", "program": "dft", "energy_above_hull_meV_per_atom": 119, "magnetic_order": "none"}, "notes_on_the_results": {"notes": ["The plasma frequency is 3.60 eV in the ab plane and 0.14 along c, with a root mean square of 2.94. On their own k-mesh, these sums have 0.15 states per eV and atom at the Fermi level.", "The resistivity times λ is 25.1 × 10⁻¹⁶ Ω m² in the ab plane and 16000 along c, with a harmonic mean of 37.6. A product of over 999 isn't given as a value, since it is only rough, and the k-mesh's noise can make it far too low.", "A plasma frequency under 0.2 eV may be mostly the k-mesh's noise.", "The remaining notes are on the crystal's structure and ground state.", "By the formula's charges, its Sb has a partly filled s shell, so in the real crystal those ions may split into two valences and open a gap. In our tests BaBiO₃, SrBiO₃ and BiO₂ were metals with one Bi site, but had gaps in lower forms with two."]}, "run_times": {"this_property": ["r²SCAN single point with band energies (12 atoms, 243 k-points, bands at 60 k-points): 13 s on 4 vCPUs (AMD EPYC).", "r²SCAN single point with band energies, 4 runs (12 atoms, 243 k-points): from 10 s (bands at 106 k-points) to 13 s (bands at 320 k-points) on 16 vCPUs (AMD EPYC), summing to 44 s.", "BoltzTraP2, band interpolation and Boltzmann transport, 3 runs (12 atoms, 2 bands): from 3 s (60 irreducible k-points) to 3 s (244 irreducible k-points) on 4 vCPUs (Intel Xeon), summing to 9 s.", "Together these used 13 vCPU-minutes."]}}